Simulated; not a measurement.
{"formula": "MgNiF5", "space_group": "C2/c", "property": "relaxed structure and formation energy", "method": {"name": "r²SCAN+U (U = 2.4 eV on Ni)", "program": "dft", "known_error": "On oxides and halides with a U in our tests, it missed measured formation enthalpies by 0.03 eV per atom and volumes by 1% on average. Its competing phases and elements may have used any of our builds. Put on one zero, their energies agreed within 0.13 meV per atom in nine of ten, but about one magnetic run in fifty ended in another state."}, "notes": ["A learned potential took the relaxation's first steps, and DFT finished it. No distortion of lower symmetry was looked for, except any that an order of spins or orbitals brings, so the crystal may be unstable against one.", "The hull is built from a list of measured and predicted phases of these elements, in the same method. Most of those were relaxed by a learned potential and then loosely by DFT, which in a few left the potential's cell as it was.", "The energies of the metals with a U, and of O₂, F₂ and Cl₂, each have a shift that is fitted to measured formation enthalpies.", "In our tests on fluorides of Cr and Co, the method favoured the metal's higher valence by about 0.2 eV per metal atom, which bears on the energy above the hull.", "A label such as F1 counts that element's sites, in the structure's order.", "The formation energy is relative to hcp Mg, Ni's fitted energy and F₂'s fitted energy.", "The relaxed crystal is itself among the listed phases, one from the Materials Project.", "In our tests on five chlorides and bromides, the gap in r²SCAN with a U was up to 1.5 eV too narrow. We have tested no fluoride, whose gap may be several eV too narrow.", "r²SCAN+U can choose the wrong magnetic order, or give one to a crystal that really has none."], "caution": "Some of these results are doubtful; see the notes after them.", "structure": {"cell": {"a": 8.341, "b": 5.854, "c": 7.425, "beta": 117.35}, "sites": [["Mg", "4e", 0, 0.466, 0.25], ["Ni", "4a", 0, 0, 0], ["F", "4e", 0, 0.122, 0.25], ["F", "8f", 0.0264, 0.3012, 0.9585], ["F", "8f", 0.2389, 0.0382, 0.6348]], "relaxed_in": "r²SCAN+U (U = 2.4 eV on Ni)", "before_relaxation": {"source": "a calculated one from the Materials Project", "space_group": "C2/c", "cell": {"a": 8.467, "b": 6.017, "c": 7.451, "beta": 116.38}, "sites": [["Mg", "4e", 0, 0.4628, 0.25], ["Ni", "4a", 0, 0, 0], ["F", "4e", 0, 0.1234, 0.25], ["F", "8f", 0.0122, 0.3041, 0.9515], ["F", "8f", 0.2366, 0.0231, 0.6253]]}}, "values": {"formation_energy_eV_per_atom": -2.663, "energy_above_hull_meV_per_atom": 43, "band_gap_eV": 1.5, "gap_is_direct": false, "least_direct_gap_eV": 1.68, "density_g_per_cm3": 3.67, "volume_Å3_per_atom": 11.5, "magnetic_order": "antiferromagnetic", "kind_of_order_is_decided_in_this_method": true, "net_moment_μB_per_formula_unit": 0.0, "dimensions_of_bonding": 3, "is_polar": false, "nearest_neighbours_Å": {"Ni–F": 1.79, "Mg–F": 1.94}, "neighbours": {"Mg": "7 F (5 at 1.94 to 2.01 and 2 at 2.47 Å) [distorted MgF₇ pentagonal bipyramid]", "Ni": "6 F (2 at 1.79, 2 at 1.82 and 2 at 1.99 Å) [NiF₆ octahedron, uneven bonds, angles 82 to 98°]", "F1": "2 Ni at 1.99 Å and 1 Mg at 2.01 Å", "F2": "1 Ni at 1.82 Å and 2 Mg at 2.00 and 2.47 Å", "F3": "1 Ni at 1.79 Å and 1 Mg at 1.94 Å"}, "shortest_distances_of_other_pairs_Å": {"Mg–Ni": 3.3, "Ni–Ni": 3.71, "Mg–Mg": 3.73}, "lowest_mixture_of_other_formulas": [{"formula": "NiF3", "space_group": "R-3", "share_of_atoms": 0.571, "formation_energy_eV_per_atom": -1.849, "structure_is_from": "the Materials Project"}, {"formula": "MgF2", "space_group": "P4_2/mnm", "share_of_atoms": 0.429, "formation_energy_eV_per_atom": -3.849, "structure_is_from": "the Materials Project"}], "energy_above_that_mixture_meV_per_atom": 43}, "notes_on_the_results": {"notes": ["Through its 7 F, Mg shares edges with 2 Mg and 2 Ni, and corners with 4 Ni. Through its 6 F, Ni shares edges with 2 Mg, and corners with 4 Mg and 2 Ni (Ni–F–Ni 138°).", "Another structure of this formula, one from the Materials Project in space group P2_1/c, lies 1 meV per atom above the crystal, which counts as a tie, and its volume is about 2% smaller.", "Occupations of the d shells' natural orbitals, out of 1 for each spin, with U = 2.4 eV on Ni: Ni, majority 1.00 × 3, 0.99, 0.45 and minority 1.00 × 3, 0.30, 0.19.", "The electrons with a U may settle in several states, and this is the lowest that a search found in this cell.", "The band gap is indirect, from the zone-boundary point k = (0.5, 0.5, −0.5) to the zone-boundary point k = (1, 0, 0). The least direct gap lies at the zone-boundary point k = (1, 0, −0.5). Here k is in the reciprocal axes of the conventional cell."]}, "run_times": {"relaxation_and_ground_state": ["r²SCAN+U single point, 7 runs (14 atoms): from 9 s (128 k-points, light settings) to 17 s (60 k-points, spin-polarised) on 4 vCPUs (AMD EPYC), summing to 98 s.", "r²SCAN+U single point, 14 runs (spin-polarised): from 9 s (14 atoms, 128 k-points, light settings) to 36 s (56 atoms, 32 k-points, light settings) on 16 vCPUs (AMD EPYC), summing to 4.3 min.", "r²SCAN+U search for the lowest filling of the orbitals, 3 runs (14 atoms, spin-polarised, light settings): from 19 s (18 k-points) to 4.9 min (16 k-points) on 4 vCPUs (AMD EPYC), summing to 8.2 min.", "r²SCAN+U relaxation, 2 runs (14 atoms, spin-polarised): 18 s (60 k-points, 5 steps) and 23 s (128 k-points, 7 steps) on 16 vCPUs (AMD EPYC).", "r²SCAN+U single point with band energies, 3 runs (14 atoms, 252 k-points, spin-polarised): from 18 s (bands at 15 k-points) to 28 s (bands at 197 k-points) on 16 vCPUs (AMD EPYC), summing to 72 s.", "Together these used 2.3 vCPU-hours."]}}